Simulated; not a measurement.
{"formula": "C24H42As2Cl2Pd", "space_group": "P-1", "property": "effective masses", "method": {"name": "r²SCAN+rVV10 without spin–orbit coupling or phonons, as the bare bands' conductivity masses, averaged over each edge's carriers at 300 K", "program": "The DFT code and BoltzTraP2 26.3.1"}, "notes": ["A carrier's mass is the harmonic mean over directions.", "The distance to the next band is the least at one k-point, among the states within 0.1 eV of the edge.", "A density-of-states mass gives the effective density of states at 300 K, and can lie under the conductivity mass where a band isn't parabolic.", "Values are capped at 50 mₑ. A heavier mass is only rough, and the interpolation's noise can make it far too light.", "Coordinates of k are in the reciprocal axes of the conventional cell.", "The remaining notes are on the crystal's structure and ground state.", "In a crystal of molecules, the gap in r²SCAN+rVV10 was typically 35 to 45% narrower than by G₀W₀ in our tests."], "caution": "Some of these results are doubtful; see the notes after them.", "structure": {"cell": {"a": 7.835, "b": 9.197, "c": 9.991, "alpha": 69.11, "beta": 82.23, "gamma": 76.94}, "sites": [["Pd", "1a", 0, 0, 0], ["C", "2i", 0.0785, 0.1358, 0.2725], ["C", "2i", 0.0974, 0.6665, 0.3369], ["C", "2i", 0.2068, 0.5557, -0.0046], ["C", "2i", 0.2187, 0.5303, 0.4314], ["C", "2i", 0.2313, 0.0115, 0.3395], ["C", "2i", 0.2768, 0.5531, 0.558], ["C", "2i", 0.2683, 0.393, 0.4064], ["C", "2i", 0.2745, 0.9853, 0.472], ["C", "2i", 0.3356, 0.6638, 0.9611], ["C", "2i", 0.3396, 0.9215, 0.2491], ["C", "2i", 0.3935, 0.7343, 0.8266], ["C", "2i", 0.394, 0.6907, 0.085], ["As", "2i", 0.2047, 0.8172, 0.1707], ["H", "2i", -0.0186, 0.0855, 0.2423], ["H", "2i", 0.0074, 0.6283, 0.288], ["H", "2i", 0.0172, 0.7406, 0.3956], ["H", "2i", 0.0122, 0.1978, 0.3455], ["H", "2i", 0.0835, 0.6041, 0.0443], ["H", "2i", 0.1213, 0.221, 0.1721], ["H", "2i", 0.1625, 0.5808, 0.6273], ["H", "2i", 0.1765, 0.5382, 0.8994], ["H", "2i", 0.1994, 0.0521, 0.5378], ["H", "2i", 0.2237, 0.3752, 0.3163], ["H", "2i", 0.2592, 0.4397, 0.0719], ["H", "2i", 0.3635, 0.4475, 0.6218], ["H", "2i", 0.3529, 0.2931, 0.4773], ["H", "2i", 0.344, 0.6535, 0.525], ["H", "2i", 0.3492, 0.7136, 0.738], ["H", "2i", 0.3886, 0.8985, 0.518], ["H", "2i", 0.3951, 1.0006, 0.151], ["H", "2i", 0.4479, 0.8329, 0.3058], ["H", "2i", 0.4349, 0.579, 0.1716], ["H", "2i", 0.4844, 0.8149, 0.8007], ["H", "2i", 0.5005, 0.7572, 0.0537], ["Cl", "2i", 0.2232, 0.139, 0.8922]], "relaxed_in": "r²SCAN+rVV10", "starting_structure": "a measured one from the Crystallography Open Database"}, "values": {"electron_mass_mₑ": 6.0, "electron_masses_by_direction_mₑ": {"at 4° from a": 2.2, "at 7° from the normal to the ac plane": 31, "at 10° from c": "over 50"}, "electron_density_of_states_mass_mₑ": 7.7, "effective_density_of_conduction_states_at_300_K_per_cm3": 5.4e+20, "conduction_bottom_at": "zone-boundary point k = (0, 0.5, 0.5)", "distance_to_the_next_conduction_band_eV": 1.48, "hole_mass_mₑ": "over 50", "hole_masses_by_direction_mₑ": {"at 3° from a": 27, "at 10° from [011]": "over 50", "at 7° from [01−1]": "over 50"}, "hole_density_of_states_mass_mₑ": 13, "effective_density_of_valence_states_at_300_K_per_cm3": 1.2e+21, "valence_top_at": "zone-boundary point k = (0.5, 0.5, 0)", "distance_to_the_next_valence_band_eV": 0.08}, "ground_state": {"method": "r²SCAN+rVV10", "program": "dft", "energy_above_hull_meV_per_atom": 130, "magnetic_order": "none"}, "notes_on_the_results": {"notes": ["Electrons, whose edge lies at the zone-boundary point k = (0, 0.5, 0.5): 2.18 mₑ at 4° from a, 30.7 at 7° from the normal to the ac plane and 110 at 10° from c, with a harmonic mean of 6.00. Their density-of-states mass, with all bands and valleys, is 7.69 mₑ. At the edge's own wavevector, the next band lies 1.71 eV higher. Among the states within 0.1 eV of the edge, that vertical distance falls to about 1.48 eV.", "Holes, whose edge lies at the zone-boundary point k = (0.5, 0.5, 0): 27.4 mₑ at 3° from a, 97 at 10° from [011] and 150 at 7° from [01−1], with a harmonic mean of 56. Their density-of-states mass, with all bands and valleys, is 13.0 mₑ. At the edge's own wavevector, the next band lies 0.18 eV lower. Among the states within 0.1 eV of the edge, that vertical distance falls to about 0.08 eV.", "HSE06 puts the conduction bottom at zone-boundary point k = (0, 0.5, 0), so the electrons' masses may differ from these.", "HSE06 puts the valence top at zone-boundary point k = (0, 0.5, 0), so the holes' masses may differ from these."], "on_the_method": {"known_error": "We have no test on crystals of molecules or on bands as narrow as its electrons' and holes', whose masses depend strongly on the functional, and whose real carriers often hop as small polarons."}}, "run_times": {"this_property": ["r²SCAN+rVV10 single point with band energies, 5 runs (71 atoms, 18 k-points): from 13 s (bands at 50 k-points) to 92 s (bands at 320 k-points) on 16 vCPUs, summing to 4.0 min.", "BoltzTraP2, band interpolation and Boltzmann transport (71 atoms, 6 bands, 313 irreducible k-points): 4 s on 4 vCPUs (AMD EPYC).", "Together these used 65 vCPU-minutes."]}}